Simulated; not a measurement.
{"formula": "BiPtTe", "space_group": "P2_1/m", "property": "band gap", "method": {"name": "HSE06, without phonons or spin–orbit coupling, but for the values that name the coupling", "program": "dft", "known_error": "In our tests HSE06 closed several narrow gaps, of up to 0.3 eV, and an optical one of 0.75 eV. A zero can also be false where the real crystal has a lower symmetry."}, "notes": ["The calculation keeps the crystal's symmetry, so it could miss a gap that needs orbitals or charges to order, or atoms to pair."], "structure": {"cell": {"a": 5.455, "b": 4.077, "c": 6.989, "beta": 90.21}, "sites": [["Bi", "2e", 0.2528, 0.25, 0.0849], ["Pt", "2e", 0.0041, 0.25, 0.7374], ["Te", "2e", 0.7386, 0.25, 0.4103]], "relaxed_in": "r²SCAN+rVV10", "starting_structure": "a calculated one from the Alexandria database"}, "values": {"band_gap_eV": 0.0, "band_gap_with_spin_orbit_eV": 0.0}, "measured": ["Measured on PtBiTe (pyrite type): band gap 0 eV (a metal, no gap)."], "ground_state": {"method": "r²SCAN+rVV10", "program": "dft", "energy_above_hull_meV_per_atom": 29, "band_gap_eV": 0.0, "band_gap_with_spin_orbit_eV": 0.0, "magnetic_order": "none"}, "notes_on_the_results": {"notes": ["When HSE06 is made self-consistent with spin–orbit coupling, there is still no gap.", "The remaining notes are on the crystal's structure and ground state.", "The crystal lies 29 meV per atom above another structure of this formula, one from the Materials Project in space group P2_13."]}, "run_times": {"this_property": ["HSE06 single point with band energies (6 atoms, 96 k-points, bands at 11 k-points): 37 s on 16 vCPUs (Intel Xeon).", "HSE06 single point (6 atoms, 96 k-points): 19 s on 16 vCPUs (Intel Xeon).", "r²SCAN+SOC single point with band energies (6 atoms, 168 k-points, with a search for the band edges over many further k-points): 13 s on 16 vCPUs (Intel Xeon).", "HSE06+SOC single point with band energies (6 atoms, 96 k-points, bands at 4 k-points): 3.8 min on 16 vCPUs (Intel Xeon).", "r²SCAN single point, 2 runs (6 atoms): 9 s (72 k-points) and 19 s (560 k-points) on 4 vCPUs (Intel Xeon).", "r²SCAN single point with band energies (6 atoms, 280 k-points, bands at 382 k-points): 14 s on 16 vCPUs (Intel Xeon).", "Together these used 85 vCPU-minutes."]}}